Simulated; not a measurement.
{"formula": "La2AgGaTe5", "space_group": "Cmc2_1", "property": "relaxed structure and formation energy", "method": {"name": "r²SCAN+rVV10", "program": "dft"}, "notes": ["The values with spin–orbit coupling rest on a further run, with no atom moved. All the others leave it out.", "The hull is built from a list of measured and predicted phases of these elements, in the same method. Most of those were relaxed by a learned potential and then loosely by DFT, which in a few left the potential's cell as it was.", "In our tests the cohesive energies of 22 transition metals missed by 0.4 eV per atom on average, and a compound carries its elements' errors in proportion.", "A label such as La1 counts that element's sites, in the structure's order.", "Our list of phases has no other structure of this formula, so none was compared.", "r²SCAN+rVV10 puts Cu's and Ag's filled d levels too high, so such a compound's gap is typically 0.6 to 1.1 eV too narrow, and can close."], "caution": "Some of these results are doubtful; see the notes after them.", "values": {"formation_energy_eV_per_atom": -1.142, "energy_above_hull_meV_per_atom": 45, "cohesive_energy_eV_per_atom": 4.16, "band_gap_eV": 0.61, "gap_is_direct": false, "least_direct_gap_eV": 0.69, "density_g_per_cm3": 6.65, "volume_Å3_per_atom": 30.33, "magnetic_order": "none", "formation_energy_with_spin_orbit_eV_per_atom": -1.135, "band_gap_with_spin_orbit_eV": 0.54, "least_direct_gap_with_spin_orbit_eV": 0.62, "dimensions_of_bonding": 3, "is_polar": true, "nearest_neighbours_Å": {"Ga–Te": 2.6, "Ag–Te": 2.8, "La–Te": 3.18}, "neighbours": {"Ag": "6 Te (5 at 2.80 to 3.13 and 1 at 3.62 Å) [AgTe₆ octahedron, uneven bonds, angles 80 to 99°]", "La1 and La2": "8 Te at 3.18 to 3.71 Å", "Ga": "4 Te (1 at 2.60, 1 at 2.64 and 2 at 2.66 Å) [GaTe₄, with angles of 92, 109, 110 and 117°]", "Te1": "2 Ga at 2.66 Å (109° apart), 2 La at 3.44 and 3.50 Å and 1 Ag at 3.62 Å", "Te2": "2 Ag at 2.89 Å (97° apart) and 3 La (2 at 3.18 and 1 at 3.35 Å)", "Te3": "1 Ga at 2.60 Å, 2 Ag at 3.13 Å and 3 La (2 at 3.36 and 1 at 3.71 Å)", "Te4": "1 Ag at 2.80 Å and 4 La (2 at 3.26 and 2 at 3.31 Å)", "Te5": "1 Ga at 2.64 Å and 4 La (2 at 3.37 and 2 at 3.39 Å)"}, "shortest_distances_of_other_pairs_Å": {"Ag–Ga": 3.78}, "lowest_mixture_of_other_formulas": [{"formula": "La6Te11", "space_group": "C222", "share_of_atoms": 0.63, "formation_energy_eV_per_atom": -1.717, "structure_is_from": "our own calculations"}, {"formula": "GaTe", "space_group": "C2/m", "share_of_atoms": 0.148, "formation_energy_eV_per_atom": -0.416, "structure_is_from": "the Materials Project"}, {"formula": "AgGaTe2", "space_group": "I-42d", "share_of_atoms": 0.148, "formation_energy_eV_per_atom": -0.301, "structure_is_from": "the Materials Project"}, {"formula": "Ag", "share_of_atoms": 0.074}], "energy_above_that_mixture_meV_per_atom": 45}, "structure": {"cell": {"a": 4.332, "b": 19.731, "c": 12.774}, "sites": [["Ag", "4a", 0, 0.2228, 0], ["La", "4a", 0, 0.1185, 0.3383], ["La", "4a", 0, 0.1283, 0.7224], ["Ga", "4a", 0, 0.4282, 0.5674], ["Te", "4a", 0, 0.0415, 0.9557], ["Te", "4a", 0, 0.2879, 0.3511], ["Te", "4a", 0, 0.3132, 0.6675], ["Te", "4a", 0, 0.3638, 0.0272], ["Te", "4a", 0, 0.4982, 0.7433]], "relaxed_in": "r²SCAN+rVV10", "before_relaxation": {"source": "a calculated one from the Alexandria database", "space_group": "Cmc2_1", "cell": {"a": 4.361, "b": 19.916, "c": 12.832}, "sites": [["Ag", "4a", 0, 0.225, 0], ["La", "4a", 0, 0.1182, 0.3409], ["La", "4a", 0, 0.1274, 0.7249], ["Ga", "4a", 0, 0.4273, 0.5673], ["Te", "4a", 0, 0.0409, 0.9538], ["Te", "4a", 0, 0.2872, 0.3513], ["Te", "4a", 0, 0.3127, 0.6709], ["Te", "4a", 0, 0.3653, 0.03], ["Te", "4a", 0, 0.4977, 0.7456]]}}, "notes_on_the_results": {"notes": ["DFT reaches this structure both by itself and after a learned potential has taken the relaxation's first steps. No distortion of lower symmetry was looked for, except any that an order of spins or orbitals brings, so the crystal may be unstable against one.", "With a gap as narrow as this crystal's, r²SCAN+rVV10 can put the wrong valley lowest, as it does in Ge.", "Through its 6 Te, Ag shares a face with 1 La, edges with 2 Ag, 5 La and 2 Ga, and corners with 5 La. Through its 8 Te, La1 shares faces with 3 La, edges with 3 Ag, 3 La and 2 Ga, and corners with 3 Ag, 4 La and 2 Ga. Through its 8 Te, La2 shares faces with 1 Ag and 3 La, edges with 2 Ag and 3 La, and corners with 2 Ag, 4 La and 5 Ga. Through its 4 Te, Ga shares edges with 2 Ag and 2 La, and corners with 7 La and 2 Ga (Ga–Te–Ga 109°).", "The formation energy is relative to fcc Ag, double hcp La, α-Ga and trigonal Te.", "No moments survive from a start with parallel spins.", "The band gap is indirect, from a point near k = (0.17, 1, 0) to the zone-boundary point k = (0, 1, 0). At their nearest, the two edges' k-points lie 0.24 Å⁻¹ apart. The least direct gap lies at the zone-boundary point k = (0, 1, 0). Here k is in the reciprocal axes of the conventional cell."], "on_the_method": {"known_error": "On compounds with a large volume per atom in our tests, it missed measured formation enthalpies by 0.06 eV per atom and volumes by 1.7% on average. Its competing phases and elements may have used any of our builds. Put on one zero, their energies agreed within 0.13 meV per atom in nine of ten, but about one magnetic run in fifty ended in another state."}}, "run_times": {"relaxation_and_ground_state": ["The learned potential PET-MAD, first guess at the structure, which DFT may not use (18 atoms): 14 s on 4 vCPUs (AMD EPYC).", "r²SCAN+rVV10 single point, 3 runs (18 atoms): from 26 s (24 k-points) to 44 s (20 k-points, spin-polarised) on 4 vCPUs (AMD EPYC), summing to 1.8 min.", "r²SCAN+rVV10 single point, 2 runs (18 atoms, 80 k-points): 21 to 24 s each on 16 vCPUs (AMD EPYC).", "r²SCAN+rVV10 relaxation, 2 runs (18 atoms): 20 s (20 k-points, 5 steps) and 32 s (40 k-points, 8 steps) on 16 vCPUs (AMD EPYC).", "r²SCAN+rVV10 single point with band energies, 2 runs (18 atoms, 80 k-points): 25 s (bands at 11 k-points) and 60 s (bands at 69 k-points) on 16 vCPUs (AMD EPYC).", "r²SCAN+rVV10+SOC single point with band energies (18 atoms, 24 k-points, bands at 12 k-points): 65 s on 16 vCPUs (AMD EPYC).", "Together these used 74 vCPU-minutes."]}}